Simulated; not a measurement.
{"formula": "Tl2HfI2Br4", "space_group": "C2/m", "property": "spin–orbit splittings at the band edges", "method": {"name": "r²SCAN with spin–orbit coupling", "program": "dft", "known_error": "In our tests on 11 semiconductors with no atom heavier than tellurium, r²SCAN's split-off energies were typically 5% under the measured ones (in Carrier and Wei, arXiv:cond-mat/0403409), while its gaps are usually too narrow, and its spin splittings have had only one test against measurement (Sakano et al., arXiv:1205.3005)."}, "notes": ["The bands, and so the gap, were made self-consistent with spin–orbit coupling, with no atom moved.", "The crystal has an inversion, which with time reversal keeps every level twofold, so no band's spins are split.", "Coordinates of k are in the reciprocal axes of the conventional cell.", "The remaining notes are on the crystal's structure and ground state.", "The gap of a halide in r²SCAN+rVV10 is typically 25 to 35% too narrow, by our tests.", "With spin–orbit coupling a gap in r²SCAN+rVV10 is usually too narrow, so it needn't be nearer the real one than the gap without."], "caution": "Some of these results are doubtful; see the notes after them.", "structure": {"cell": {"a": 13.527, "b": 7.357, "c": 7.436, "beta": 123.75}, "sites": [["Tl", "4i", 0.2469, 0, 0.7918], ["Hf", "2a", 0, 0, 0], ["I", "4i", 0.25, 0, 0.3213], ["Br", "8j", 0.0311, 0.2478, 0.7875]], "relaxed_in": "r²SCAN+rVV10", "starting_structure": "a calculated one from the Alexandria database"}, "values": {"r²SCAN_gap_without_the_coupling_eV": 2.9, "r²SCAN_gap_with_the_coupling_eV": 2.73, "valence_top_at": "near k = (0.33, 0, −0.08)", "conduction_bottom_at": "Γ", "valence_spin_splitting_meV": 0, "valence_spin_splitting_coefficient_α_eV_Å": 0, "conduction_spin_splitting_meV": 0, "conduction_spin_splitting_coefficient_α_eV_Å": 0}, "ground_state": {"method": "r²SCAN+rVV10", "program": "dft", "energy_above_hull_meV_per_atom": 9, "magnetic_order": "none"}, "notes_on_the_results": {"notes": ["Without the coupling, the conduction edge at Γ has three levels within 197 meV. With it, the second pair of levels there lies 72 meV higher than the first, and the third 282 meV higher. The closest fit to one threefold level has a split-off energy of 164 meV, with the reverse of the coupling's sign in p orbitals. That doesn't count as a value, since unrelated levels can fit an energy so far under their spread by chance.", "Without the coupling, the valence edge isn't a threefold level that lies clear of the other bands, so it gets no split-off energy."]}, "run_times": {"this_property": ["r²SCAN single point, 2 runs (9 atoms): 6 s (3×3×3 k-mesh) and 28 s (5×5×5 k-mesh) on 4 vCPUs (Intel Xeon).", "r²SCAN single point with band energies (9 atoms, 3×3×3 k-mesh, bands at 85 k-points): 13 s on 16 vCPUs (Intel Xeon).", "r²SCAN single point with band energies, 2 runs (9 atoms, 3×3×3 k-mesh): 14 s (bands at 15 k-points) and 15 s (bands at 49 k-points) on 4 vCPUs (Intel Xeon).", "r²SCAN+SOC single point with band energies (9 atoms, 3×3×3 k-mesh, with a search for the band edges over many further k-points): 12 s on 16 vCPUs (Intel Xeon).", "Together these used 11 vCPU-minutes."]}}